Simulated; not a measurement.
{"formula": "MgPdF4", "space_group": "Cmmm", "property": "band gap and magnetic moments under pressure", "method": {"name": "r²SCAN, from cells of slightly less and more volume with the shape and atoms relaxed, at 0 K", "program": "dft", "known_error": "In our tests of r²SCAN on nine mostly stiff crystals without moments, the gap's dE/d ln V was on average 1.0 eV from the measured one and its dE/dP 7 meV per GPa, though a soft crystal's error per GPa can be many times that, and those tests say nothing of a magnet's slopes."}, "notes": ["The remaining notes are on the crystal's structure and ground state.", "r²SCAN can choose the wrong magnetic order, or give one to a crystal that really has none."], "caution": "Some of these results are doubtful; see the notes after them.", "values": {"gap_slope_with_pressure_meV_per_GPa": null, "gap_slope_with_log_volume_eV": null, "least_direct_gap_slope_with_log_volume_eV": -1.9, "log_moment_slope_with_log_volume": 0.02, "hydrostatic_bulk_modulus_GPa": 95.5}, "structure": {"cell": {"a": 6.847, "b": 6.899, "c": 3.179}, "sites": [["Mg", "2a", 0, 0, 0], ["Pd", "2c", 0.5, 0, 0.5], ["F", "4h", 0.1827, 0, 0.5], ["F", "4i", 0, 0.2855, 0]], "relaxed_in": "r²SCAN", "starting_structure": "a calculated one from the Alexandria database"}, "ground_state": {"method": "r²SCAN", "program": "dft", "energy_above_hull_meV_per_atom": 34, "band_gap_eV": 2.18, "magnetic_order": "antiferromagnetic"}, "notes_on_the_results": {"notes": ["With 2% less and more volume (steps of 0.02 in ln V), and the shape and atoms relaxed, in the same magnetic order, the pressure changes by +1.79 and −2.03 GPa, which is a bulk modulus of 95.5 GPa. Each 1% of volume changes a by 0.37%, b by 0.34% and c by 0.28%.", "The r²SCAN gap changes by +21 meV when squeezed and by +2 meV when stretched. Those make no single slope. The squeezed side alone gives a dE/d ln V of −1.06 eV and the stretched side 0.10, and neither counts as a result.", "The least direct gap changes by +42 meV when squeezed and by −34 meV when stretched, so its dE/d ln V is −1.90 eV and its dE/dP is 19.9 meV per GPa.", "The integral of the spin density's size, which is 0.34 μB per atom, changes by −0.05% when squeezed and by +0.03% when stretched, so d ln m/d ln V is 0.02.", "Its elastic constants give a hydrostatic bulk modulus of 103 GPa instead, so the modulus and any slopes are rough.", "The remaining notes are on the crystal's structure and ground state.", "Without a U, the gap in r²SCAN of a compound with moments on an open d shell can be several times too narrow."]}, "run_times": {"this_property": ["r²SCAN relaxation in a fixed cell, 9 runs (12 atoms, 252 k-points, spin-polarised): from 10 s (1 step) to 23 s (5 steps) on 16 vCPUs (AMD EPYC), summing to 2.8 min.", "r²SCAN single point with band energies, 3 runs (12 atoms, 252 k-points, spin-polarised): from 10 s (bands at 58 k-points) to 12 s (bands at 57 k-points) on 16 vCPUs (AMD EPYC), summing to 33 s.", "Together these used 53 vCPU-minutes."]}}